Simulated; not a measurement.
{"formula": "ZrIn", "space_group": "P4/mmm", "property": "Bader charges", "method": {"name": "r²SCAN, with Bader's analysis of the density", "program": "our DFT code", "known_error": "In our tests on over 100 crystals, our DFT code's and VASP's mean charges of an element differed by 0.01 e in the median, and by about 0.3 e at most, in perchlorates, where our DFT code's match a calculation with all the electrons."}, "notes": ["A Bader charge is not an oxidation state: in a salt it's usually smaller, and in an alloy it also counts how the atoms share the space.", "Our own script averages the atoms' charges, and gives any maximum of the density on a bond between two like atoms of a non-metal or metalloid to those atoms.", "Electrons between the atoms, as in an electride, count as an atom's unless the density has a maximum there."], "values": {"mean_charges_e": {"Zr": 0.87, "In": -0.87}, "mean_basin_volumes_Å3": {"Zr": 18.4, "In": 25.5}}, "structure": {"cell": {"a": 3.146, "c": 4.432}, "sites": [["Zr", "1a", 0, 0, 0], ["In", "1d", 0.5, 0.5, 0.5]], "relaxed_in": "r²SCAN", "starting_structure": "a calculated one from the Materials Project"}, "ground_state": {"method": "r²SCAN", "program": "our DFT code", "energy_above_hull_meV_per_atom": 0, "magnetic_order": "none"}, "run_times": {"this_property": ["Our DFT code, r²SCAN single point with Bader charges (2 atoms, 4,840 k-points): 7 s on 4 vCPUs (AMD EPYC)."]}}